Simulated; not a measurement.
{"formula": "Ag3OsF8", "space_group": "P2", "property": "magnetic ground state among collinear orders", "method": {"name": "r²SCAN+rVV10", "program": "dft", "known_error": "On insulators without a U in our tests, it told rightly whether a magnet has a net moment or is an antiferromagnet in 124 of 135, missed measured ordered moments by 0.4 μB on average, and gave an order to 9 of 22 that really have none. Its competing phases and elements may have used any of our builds. Put on one zero, their energies agreed within 0.13 meV per atom in nine of ten, but about one magnetic run in fifty ended in another state."}, "notes": ["The moments are spins alone, and a site's is that within a sphere whose radius is about 0.4 of its atom's shortest bond. That holds only a third to three quarters of a 4d or 5d ion's spin.", "A label such as F3 counts that element's sites, in the structure's order.", "The values with spin–orbit coupling rest on a further run, with no atom moved and the spins started along c. All the others leave it out.", "The ground state's two gaps alone don't show whether spin–orbit coupling has inverted the bands.", "Without a U, the gap in r²SCAN+rVV10 of a compound with moments on an open d shell can be several times too narrow.", "With spin–orbit coupling a gap in r²SCAN+rVV10 is usually too narrow, unless the bands are inverted, so it needn't be nearer the real one than the gap without.", "The magnetic orders were compared without spin–orbit coupling, which is strong on Os, and can change which is lowest."], "caution": "Some of these results are doubtful; see the notes after them.", "structure": {"cell": {"a": 4.349, "b": 7.516, "c": 5.724, "beta": 108.97}, "sites": [["Ag", "1a", 0, 0, 0], ["Ag", "1b", 0, 0.0546, 0.5], ["Ag", "1c", 0.5, 0.2911, 0], ["Os", "1b", 0, 0.5588, 0.5], ["F", "2e", 0.1032, 0.3714, 0.3129], ["F", "2e", 0.1107, 0.7418, 0.3165], ["F", "2e", 0.4146, 0.5547, 0.7416], ["F", "2e", 0.4933, 0.0478, 0.249]], "relaxed_in": "r²SCAN+rVV10", "starting_structure": "a calculated one from the Alexandria database"}, "values": {"magnetic_order": "antiferromagnetic", "kind_of_order_is_decided_in_this_method": true, "net_moment_μB_per_formula_unit": 0.0, "site_moments_μB": {"Os": [1.36, -1.36], "F3": [0.12, -0.12], "F2": [0.12, -0.12], "F1": [0.09, -0.09]}, "with_spin_orbit": {"sizes_of_spin_moments_μB": {"Os": 1.32}}, "without_it_on_the_same_k_points": {"sizes_of_spin_moments_μB": {"Os": 1.36}}, "list_of_orders": [{"order": "spins opposed in all of the Os–Os pairs at 4.35 Å, none at 5.72 Å and all at 7.52 Å", "energy_meV_per_magnetic_atom": -2.9}, {"order": "the ground state's order (spins opposed in all of the Os–Os pairs at 4.35 Å, none at 5.72 Å and none at 7.52 Å)", "energy_meV_per_magnetic_atom": -2.5}, {"order": "spins opposed in none of the Os–Os pairs at 4.35 Å, all at 5.72 Å and none at 7.52 Å", "energy_meV_per_magnetic_atom": -2.4}, {"order": "spins opposed in all of the Os–Os pairs at 4.35 Å, all at 5.72 Å and none at 7.52 Å", "energy_meV_per_magnetic_atom": -0.8}, {"order": "parallel spins", "energy_meV_per_magnetic_atom": 0}]}, "ground_state": {"method": "r²SCAN+rVV10", "program": "dft", "energy_above_hull_meV_per_atom": 65}, "notes_on_the_results": {"notes": ["By their coarse meshes of k-points, the list's energies can be several meV off.", "The crystal's relaxation began in space group C222 with 12 atoms in the primitive cell, and didn't keep that symmetry.", "Spins are opposed in all of the Os–Os pairs at 4.35 Å and in none at 5.72 Å. The spins form alternating (100) layers, 4.1 Å apart.", "This is the lowest state found from 22 collinear starts. The list's distances and energies, per Os, are from rougher runs with fewer k-points, on one structure close to the final one. With the two compared states relaxed and with the full k-points, this state lies 77 meV per Os below parallel spins. The order that is lowest in the list has no final run to set against this one, so the pattern of the opposed spins is in doubt. The list leaves out further states, from −0.3 up.", "A start with parallel spins that is relaxed from this order's structure ends 2.5 meV per Os above it. So the larger difference holds a change of structure, and isn't only a coupling of the spins.", "Parallel spins gain 655 meV per Os by a distortion that changes the crystal's symmetry, to which an opposed order led, and the comparison allows for that.", "Parallel spins lie far closer to this order in the list, so they have a lower state than the one that was relaxed. The final difference is then too large for a coupling of the spins."]}}